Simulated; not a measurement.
{"capacitor": "A film of wurtzite Al₀.₆₇Sc₀.₃₃N (0001), 8 cation planes thick, at the polar bulk's lattice, between Ti-ended TiN(111) electrodes", "model": "It's a periodic stack at 0 K, which starts as one domain with abrupt, coherent interfaces, though the search may move their outermost anions. One slab of the electrode joins the film's top to the next image's bottom, which shorts the capacitor. The cell's area is 27.6 Å², each plane has 3 of the film's cations, and the electrodes are strained onto it. The alloy is one ordered arrangement, with the same composition in every layer, and its rarer cations in zigzag chains of neighbours across the film, so its gap can differ from a random alloy's. Unless a change is named, the film starts stoichiometric, in whole bilayers. Polarisation is counted from the flat, layered form's, so it points to the metal-polar face.", "method": "Plane-wave PAW DFT in VASP 6.6.1 at 520 eV, with 6 irreducible k-points, Gaussian smearing of 0.15 eV and no spin. For each face the learned potential PET-MAD proposed structures, from a basin-hopping search of the registry and the outermost atoms' places, at one orientation of the electrode. Where it found several low ones, they were ranked by three DFT steps each, in a film of 6 cation planes whose middle was held as in the bulk. The whole stack's atoms and its third cell vector were then relaxed in r²SCAN+rVV10, with PET-MAD proposing the steps. Every other method is a single point on that structure. A barrier is the distance from the Fermi level to the film's band edge, extrapolated to its outermost cations along the straight line of the electrostatic potential at its middle's atoms, whose slope is the field. In a polar (001) fluorite that line is fitted with a tail from each face, which falls to 31% a plane, so its field is the one that the middle would have without the faces' distortions. r²SCAN+rVV10's edges are those of a crystal that repeats the film's middle, on a Γ-centred mesh and without spin–orbit coupling. Each other method's edges are those, moved by its difference from r²SCAN+rVV10 in the bulk. r²SCAN+rVV10, PBEsol, LDA and RPBE, whose gaps are too small, are each self-consistent in the whole stack, as is TASK, whose gap is wider. The values with HSE06's edges keep r²SCAN+rVV10's potential and Fermi level in the stack. The polarisation is the Berry phase of the crystal that repeats the middle, and the displacement field adds the electrons' response to the film's field, by PBEsol's optical permittivity. A layer's offset is null where it lacks a fifth or more of the bulk's anions. A contact is a pair within 1.2 times the sum of its covalent radii, and isn't a bond where anions lie between two metals.", "known_errors": "These ideal interfaces miss our marks against measured ones, which are rough, oxidised and full of defects. Our 52 barriers with HSE06's edges are a mean of 0.6 eV (28%) off, counting three that we couldn't calculate as wholly wrong, and their changes between electrodes 0.47 eV (94%), with 71% of signs right. In GaN the Fermi level always came out too near the valence band, by up to 1.2 eV. In our own tests, HSE06 in the whole stack differed from its edges alone by a mean of 0.15 eV, and by up to 0.7 (25%). An electrode twice as thick moved two stacks' barriers by up to 0.07 eV (3%), and Quantum ESPRESSO matched VASP's PBEsol barriers to a mean of 0.01 eV (under 1%). The barriers' changes on switching also miss our mark. Eight are a mean of 0.7 eV (130%) from measured ones, which is worse than guessing no change. SrRuO₃'s screening length on BaTiO₃ is 2.1 and 3.4 times two measured ones. An electrode twice as thick moved two stacks' changes by 0.05 eV (14 and 10%). Faces of nearly the same energy can have very different barriers, and the search can miss a lower one. Between HfO₂, Hf₀.₅Zr₀.₅O₂ and ZrO₂ on one electrode, beyond the usual shift between those films, 30% of the barriers differed by over 0.25 eV (14% of their mean), and the worst by 2.5 eV, which can reverse the change on switching. So such a difference may come from the face that was found, and not from the film or electrode.", "numerical_checks": "The relaxation took 5 DFT points, and left a largest force of 0.019 eV/Å. A single point with spin ended with no moment over 0.05 µB. A finer k-mesh moves PBEsol's barriers by up to 0.015 eV (0.5% of its gap), and the voltage across the film from 0.946 to 0.967 V (by 2%).", "doubts": ["The electrode is strained by up to 5.6%."], "the_film's_bulk": {"lattice": "stress-free", "atoms_in_its_cell": 12, "that_cell's_r²SCAN+rVV10_edges_A": [5.636, 5.657, 4.96], "angles_deg": [90.0, 90.0, 119.9], "gaps_eV": {"r²SCAN+rVV10": 3.28, "PBEsol": 2.8, "LDA": 2.75, "RPBE": 2.94, "TASK": 3.93, "HSE06": 4.2}, "the_polar_phase's_r²SCAN+rVV10_polarisation_across_the_film_uC_per_cm2": 106.3, "its_PBEsol_optical_permittivity": 5.7}, "the_electrodes": {"crystal": "rock-salt TiN", "face": "Ti-ended TiN(111)", "r²SCAN+rVV10_bulk_a_b_c_A": [4.222, 4.222, 4.222], "principal_strains_to_fit_the_film_percent": [-5.1, -5.6], "atomic_planes": 7, "atoms_in_its_first_plane": {"Ti": 4}}, "on_switching": {"about": "The downward state is the upward one inverted. Each polarity has its own lowest interfaces, so these include any change in their bonding or registry, which a real electrode may not follow. The effective screening length is ε₀ times the barrier's change over the displacement field's, and is negative where that bonding outweighs the imperfect screening.", "either_electrode": {"electron_barrier_with_the_polarisation_pointing_away_less_towards_it_eV": {"r²SCAN+rVV10": -1.04, "PBEsol": -0.95, "LDA": -0.92, "RPBE": -0.98, "TASK": -1.12, "the_methods_agree_in_sign": "yes", "PBEsol_on_a_finer_k-mesh": -0.97}, "r²SCAN+rVV10_effective_screening_length_A": -0.04}}, "polarised_upwards": {"outcome": "It stays polar, with 106% of the bulk's polarisation across its middle.", "between_the_outermost_cation_planes_A": 17.46, "barriers_at_the_bottom_and_top_eV": {"HSE06's edges on r²SCAN+rVV10's line-up": {"for_electrons": [1.08, 2.12], "for_holes": [3.24, 2.2]}, "r²SCAN+rVV10": {"for_electrons": [0.74, 1.78], "for_holes": [2.66, 1.62]}, "PBEsol": {"for_electrons": [0.56, 1.51], "for_holes": [2.36, 1.41]}, "LDA": {"for_electrons": [0.54, 1.45], "for_holes": [2.33, 1.42]}, "RPBE": {"for_electrons": [0.64, 1.62], "for_holes": [2.42, 1.44]}, "TASK": {"for_electrons": [0.99, 2.12], "for_holes": [3.06, 1.93]}, "PBEsol_on_a_finer_k-mesh": {"for_electrons": [0.55, 1.51], "for_holes": [2.37, 1.4]}}, "upward_field_in_the_film_MV_per_cm": {"r²SCAN+rVV10": 6.0, "PBEsol": 5.4, "LDA": 5.2, "RPBE": 5.6, "TASK": 6.4}, "r²SCAN+rVV10_in_the_middle": {"upward_polarisation_of_its_structure_at_no_field_uC_per_cm2": 112.4, "upward_displacement_field_uC_per_cm2": 115.4, "strain_across_the_film_percent": 0.8}, "r²SCAN+rVV10_cation_planes_from_the_bottom": {"height_A": [0.0, 2.47, 4.96, 7.47, 9.97, 12.46, 14.95, 17.46], "cations'_offset_above_their_layer's_anions_A": [0.63, 0.53, 0.53, 0.54, 0.54, 0.54, 0.53, 0.56], "that_offset_in_the_bulk_A": [0.5, 0.5, 0.5, 0.5, 0.5, 0.5, 0.5, 0.5], "states_at_the_Fermi_level_per_eV_and_cation": [0.06, 0.0073, 0.00078, 0.00011, 0.0002, 0.00096, 0.0066, 0.021], "cations'_mean_Bader_charge_e": [2.15, 2.23, 2.23, 2.23, 2.23, 2.23, 2.22, 1.74]}, "r²SCAN+rVV10_interfaces": {"bottom": {"outermost_cations_to_the_electrode's_first_plane_A": 2.47, "that_plane's_buckling_A": 0.09, "outermost_non-metals'_heights_beyond_those_cations_A": {"N": [0.21, 0.83, 0.86]}, "contacts_from_the_film_to_the_electrode": [{"pair": "N–Ti", "per_nm2": 25.3, "shortest_and_mean_A": [2.21, 2.3]}, {"pair": "Al–Ti", "per_nm2": 14.5, "shortest_and_mean_A": [2.64, 2.87]}, {"pair": "Sc–Ti", "per_nm2": 14.5, "shortest_and_mean_A": [2.69, 3.18]}], "Bader_charge_of_the_electrode's_nearer_half_e_per_nm2": 5.96, "outermost_non-metals'_mean_Bader_charges_e": {"N": -2.18}, "search": "Of 192 structures relaxed on PET-MAD, no other was distinct and low enough to try in DFT."}, "top": {"outermost_cations_to_the_electrode's_first_plane_A": 2.6, "that_plane's_buckling_A": 0.21, "outermost_non-metals'_heights_beyond_those_cations_A": {"N": [-0.58, -0.58, -0.52]}, "contacts_from_the_film_to_the_electrode": [{"pair": "Sc–Ti", "per_nm2": 25.3, "shortest_and_mean_A": [2.77, 3.68]}, {"pair": "Al–Ti", "per_nm2": 21.7, "shortest_and_mean_A": [3.0, 3.02]}], "Bader_charge_of_the_electrode's_nearer_half_e_per_nm2": -0.02, "outermost_non-metals'_mean_Bader_charges_e": {"N": -2.23}, "search": "PET-MAD relaxed 192 structures, and DFT tried 4. In J/m² over the chosen one they had 0.00, 0.58, 0.59, 0.72 in r²SCAN+rVV10, roughly, and 0.00, 0.15, 0.19, 0.21 on PET-MAD."}}, "r²SCAN+rVV10_structure": {"formula": "N36Sc8Al16Ti16", "cell_A": [[5.636, 0.0, 0.0], [-2.818, 4.905, 0.0], [0.184, 0.015, 29.982]], "atoms_x_y_z_A": "Ti 0.34 0.80 -4.90; Ti 1.73 3.25 -4.90; Ti -1.08 3.26 -4.90; Ti 3.14 0.79 -4.90; N 4.55 1.62 -3.69; N 3.15 4.10 -3.67; N 1.76 1.62 -3.65; N 0.32 4.06 -3.65; Ti 1.73 4.90 -2.49; Ti 3.16 2.50 -2.48; Ti 0.32 2.41 -2.48; Ti -1.07 4.89 -2.41; N 1.71 3.11 -0.86; N 4.54 1.78 -0.83; N -0.85 4.90 -0.21; Al 2.79 1.66 -0.01; Al -0.04 3.23 0.00; Sc 2.72 4.90 0.01; N 0.14 3.07 1.84; N 2.95 1.84 1.84; N 2.67 4.90 2.16; Sc 1.97 0.00 2.35; Al -0.94 1.69 2.53; Al 1.88 3.21 2.53; N -1.02 1.80 4.39; N 1.80 3.10 4.39; N -0.76 4.90 4.51; Sc 2.79 4.90 4.87; Al 0.03 3.23 5.01; Al 2.84 1.67 5.01; N 0.10 3.13 6.88; N 2.91 1.77 6.88; N 2.69 4.90 7.02; Sc -0.87 4.90 7.43; Al -0.94 1.67 7.48; Al 1.88 3.23 7.48; N -1.01 1.77 9.36; N 1.81 3.13 9.36; N -0.79 4.90 9.56; Sc 2.76 4.90 9.93; Al 0.03 3.22 9.98; Al 2.84 1.68 9.98; N 0.10 3.12 11.85; N 2.92 1.78 11.85; N 2.69 4.90 12.07; Sc -0.85 4.90 12.42; Al -0.94 1.69 12.49; Al 1.88 3.21 12.49; N -1.02 1.80 14.35; N 1.80 3.11 14.35; N 2.06 0.00 14.56; Sc 5.58 0.00 14.86; Al 0.03 3.22 15.00; Al 2.85 1.69 15.00; N 0.10 3.10 16.88; N 2.92 1.81 16.88; N 5.44 0.00 16.94; Sc 1.91 0.00 17.43; Al -0.94 1.65 17.48; Al 1.88 3.26 17.48; Ti 1.96 4.90 19.99; Ti 3.32 2.43 20.03; Ti 0.51 2.47 20.03; Ti -0.89 4.90 20.20; N 1.92 3.27 21.25; N 3.36 0.82 21.26; N -0.90 3.25 21.26; N 0.51 0.83 21.26; Ti -0.89 1.64 22.49; Ti 0.52 4.09 22.50; Ti 1.93 1.64 22.50; Ti -2.31 4.09 22.50; N 1.92 0.00 23.78; N 0.52 2.45 23.79; N 4.74 0.00 23.80; N 3.33 2.45 23.80"}}, "run_times": ["r²SCAN+rVV10 relaxation of the film's bulk crystal in VASP (12 atoms): 1,844 s on 32 vCPUs (AMD EPYC).", "r²SCAN+rVV10, PBEsol, LDA, RPBE, TASK band edges of the film's bulk crystal in VASP (12 atoms): 82 s on 32 vCPUs (Intel Xeon).", "HSE06 band edges of the film's bulk crystal in VASP (12 atoms): 927 s on 32 vCPUs (AMD EPYC).", "r²SCAN+rVV10 Berry phases and PBEsol optical permittivity of the film's bulk crystal in VASP (12 atoms): 672 s on 32 vCPUs (AMD EPYC).", "r²SCAN+rVV10 relaxation of an electrode's bulk crystal in VASP (8 atoms): 752 s on 16 vCPUs (AMD EPYC).", "search for an interface's structure with the learned potential PET-MAD, 2 runs (52 atoms): 140 to 218 s each on 32 vCPUs (Intel Xeon).", "first relaxation of a capacitor with the learned potential PET-MAD, 5 runs (64 to 76 atoms): 14 to 17 s each on 8 vCPUs (AMD EPYC, Intel Xeon).", "r²SCAN+rVV10 relaxation of a capacitor in VASP, with steps from PET-MAD, 5 runs (64 to 76 atoms): 1,019 to 1,923 s each on 32 vCPUs (AMD EPYC, Intel Xeon).", "r²SCAN+rVV10 single point of a capacitor in VASP, with Bader charges by critic2 (76 atoms): 509 s on 32 vCPUs (AMD EPYC).", "PBEsol, LDA, RPBE single points of a capacitor in VASP (76 atoms): 489 s on 32 vCPUs (AMD EPYC).", "PBEsol single point of a capacitor in VASP (76 atoms): 373 s on 32 vCPUs (AMD EPYC).", "r²SCAN+rVV10 single point of a capacitor with spin in VASP (76 atoms): 1,182 s on 32 vCPUs (AMD EPYC).", "TASK single point of a capacitor in VASP (76 atoms): 473 s on 32 vCPUs (Intel Xeon).", "r²SCAN+rVV10 band edges and Berry phase of a crystal that repeats the film's middle in VASP (12 atoms): 105 s on 32 vCPUs (AMD EPYC)."]}